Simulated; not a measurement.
{"property": "hyperfine couplings of a paramagnetic defect, as ESR and ENDOR would see them", "host": "bixbyite In₂O₃", "formula": "In2O3", "defect": "Al on a site of In next to Al on a site of In", "symbol": "Al_In–Al_In", "charge": 1, "spin_S": "1/2", "lies_on": "site 1 of In's 2 kinds (6 O at a mean 2.18 Å in the crystal) and site 2 of In's 2 kinds (6 O at a mean 2.19 Å in the crystal)", "method": "Every coupling is calculated by DFT, and not measured, in the plane-wave PAW program VASP 6.6.1 (a patched build), with the tensors as in Szász, Hornos, Marsman and Gali (Phys. Rev. B 88, 075202). Each is under its method's name: the screened hybrid HSE06; DD-PBE0, an unscreened hybrid with a share of 1/ε∞ = 0.232 of exact exchange (with ε∞ from r²SCAN in our DFT code); the meta-GGA r²SCAN; or the GGA PBEsol. With less exact exchange a trapped carrier tends to spread further. The cell has 160 sites, on r²SCAN's lattice from our DFT code, with the Γ point alone, a cutoff of 400 eV and the PAW files Al_GW, In_d and O. The starting structure and the spin came from an earlier search over sites, shapes and spins, in r²SCAN and HSE06 in our DFT code. HSE06 relaxed it at that spin, aiming at forces under 0.05 eV/Å. Each method was then made self-consistent at that one structure and spin, from HSE06's orbitals. The contact term includes VASP's perturbative term for the core's polarisation at O, which VASP finds with a GGA's potential in every method. It leaves out the frozen core's polarisation at Al and In. The calculation is scalar-relativistic, with no spin–orbit coupling, and so has no g shift and no orbital term. It has no vibrations either. Nuclear spins, moments and abundances are from EasySpin's table, after Stone (IAEA INDC(NDS)-0658 and 0650).", "lab_check": "For nuclei other than transition-metal guests' own, the method passed its check against 73 measured couplings of 45 centres: HSE06's median error in a coupling's size was 7%, with 65 within 30%. DD-PBE0's was 7%, r²SCAN's 10% and PBEsol's 19%. HSE06's median error in 16 measured quadrupole couplings' sizes was 8%, and 58 of 71 centres had the point group of their source's model. Signs weren't checked, and many of the measured values were read from abstracts or from others' tables. Another 8 measured centres have no finished calculation.", "known_error": "In tests in HSE06 on a few centres, the largest coupling of the atom with the most spin changed by up to 7% in a cell twice as large (5 centres, in SiC, AlN, Si₃N₄ and HfO₂), by up to 3% with a higher cutoff and finer grids (9 centres), and by under 1% when relaxed further (10). In the first two of those tests, weaker couplings changed by up to 11% and 6%. All of those were at the Γ point. For five more centres in smaller cells of InGaZnO₄, In₂O₃ and ZnO, three of them at a mean-value point, the higher cutoff and finer grids changed none by over 4%. In narrower gaps the spin reaches further, and the errors are larger: for Se⁺ in Si, in PBEsol, 512 sites on a mesh changed the nearest Si's coupling by about 20%, and a weaker one by over a factor of two. Each PAW file was tested on a few small radicals or free ions, against all-electron X2C in PySCF in the same functional, with the coupling's operator by our own code. Each isotope below has VASP's error in a for the worst test with s-like spin, and for the worst with pure p or d spin, whose a comes from polarisation alone, where there was such a test. Those errors are percentages of the all-electron HSE06 value, and a positive one lies on the side away from zero. With p or d spin, much of r²SCAN's and PBEsol's difference from HSE06 in a is this error in the core's treatment, so b and the atoms' spins compare the functionals more fairly. The field gradients weren't tested in that way. Quadrupole couplings of B, Zn, Ga, Ge and In may be somewhat off. Searching 61 defects again, with three times the random moves, found a lower state at 7 of their 183 stable charges (4%).", "definitions": "Couplings are for H = S·A·I, with the state's whole spin S, and include the sign of the isotope's magnetic moment. The isotropic part a is the contact term. The axial part b is half of the dipolar principal value of largest size, so an axial tensor has a + 2b along its axis and a − b across it. At g = 2, 28.0 MHz splits a line by 1 mT. Vzz is the electric field gradient's principal value of largest size, and η is |Vxx − Vyy|/|Vzz|. In the methods other than HSE06, b and Vzz are from the principal values whose axes lie nearest to HSE06's. An atom's spin is the net spin, in electrons, of all the space that is nearer to it than to any other atom, so a vacancy's is shared among its neighbours. The parts by angular momentum are those within its PAW sphere, which misses much of a diffuse orbital and can take in some of a neighbour's. Places are in Å from the defect's middle. They and the axes are in the Cartesian frame of the primitive cell below. A small v is a vacancy.", "notes": ["The quadrupole coupling of Al may be somewhat too small, through its PAW file."], "structure_in_HSE06": {"in_words": "One Al lies on a 6-fold site of In, with 5 O at 1.84 to 1.95 Å. One Al lies on a 6-fold site of In, with 6 O at 1.88 to 2.13 Å. Those two atoms are 4.23 Å apart.", "atoms_as_element_x_y_z_spin": ["Al 1.56 -0.01 1.43 0.00", "Al -1.56 0.01 -1.43 -0.01", "O 2.73 -0.78 2.62 0.00", "O -0.27 1.02 -0.51 0.72", "O -0.08 -0.80 -2.31 0.03", "O 2.54 1.33 0.43 0.02", "O -2.67 -1.23 -2.43 0.00", "O 0.58 1.35 2.42 0.00", "O 0.16 -1.19 2.07 0.00", "O 2.22 -1.21 0.04 0.00", "O -2.17 1.33 -2.77 0.00", "O -2.13 -1.17 0.12 0.00", "O -2.55 1.42 -0.17 0.23"]}, "spin_on_all_atoms_by_element": {"HSE06": {"Al": -0.01, "In": -0.01, "O": 1.03}, "DD-PBE0": {"Al": -0.01, "In": -0.01, "O": 1.03}, "r²SCAN": {"Al": -0.01, "In": -0.01, "O": 1.02}, "PBEsol": {"Al": -0.01, "In": 0.0, "O": 1.01}}, "isotopes": {"²⁷Al": {"I": "5/2", "γ/2π_MHz/T": 11.103, "Q_barn": 0.1466, "natural_abundance_percent": 100.0, "tests_on_radicals": {"with s-like spin": {"all_electron_a_in_HSE06_MHz": 640, "VASP's_error_percent": {"HSE06": -1, "r²SCAN": -5, "PBEsol": 0}}, "with pure p spin": {"all_electron_a_in_HSE06_MHz": -118, "VASP's_error_percent": {"HSE06": 4, "r²SCAN": 11, "PBEsol": -4}}, "VASP's_error_in_b_in_HSE06_percent": 0}}, "¹⁷O": {"I": "5/2", "γ/2π_MHz/T": -5.774, "Q_barn": -0.0256, "natural_abundance_percent": 0.038, "tests_on_radicals": {"with s-like spin": {"all_electron_a_in_HSE06_MHz": -275, "VASP's_error_percent": {"HSE06": 3, "r²SCAN": 15, "PBEsol": 6}}, "with pure p spin": {"all_electron_a_in_HSE06_MHz": -58.8, "VASP's_error_percent": {"HSE06": 5, "r²SCAN": 69, "PBEsol": 19}}, "VASP's_error_in_b_in_HSE06_percent": 2}}, "¹¹⁵In": {"I": "9/2", "γ/2π_MHz/T": 9.386, "Q_barn": 0.77, "natural_abundance_percent": 95.71, "tests_on_radicals": {"with s-like spin": {"all_electron_a_in_HSE06_MHz": 3007, "VASP's_error_percent": {"HSE06": -3, "r²SCAN": 0, "PBEsol": 1}}, "with pure p spin": {"all_electron_a_in_HSE06_MHz": -489, "VASP's_error_percent": {"HSE06": -3, "r²SCAN": 2, "PBEsol": -2}}, "VASP's_error_in_b_in_HSE06_percent": 0}}}, "about_the_shells": "No symmetry was imposed on the runs. The approximate point group has those of the crystal's operations that keep the nearby atoms within 0.07 Å (0.2 Å in a flexible network, if its bonds match), and the main spins and their couplings within 15%, in HSE06 or on a mesh if one was run. Spins and tensors are averaged over it, since the supercell and its k-point often have less symmetry than the defect. Where they split like nuclei by more than that, the group found is too low. A shell is the nuclei of one element that lie about as far from the defect's middle and whose principal values match within about 5% of the largest, by symmetry or by chance. Its values are their mean, and its place, neighbours and axis are those of one of them. Only the defect's own atoms, those with the most spin and the most strongly coupled are given, and none that lies nearly as close to the defect's image in the next cell. The values are for one frozen structure, whose spin can be gathered on fewer atoms than ESR finds. A real centre that hops or tunnels between like distortions shows their average, and one on another of the host's sites may differ.", "approximate_point_group": "C1", "shells": [{"nucleus": "²⁷Al", "count": 1, "role": "the defect's own", "place_Å": "-1.56 0.01 -1.43", "from_the_nearest_atom_with_the_most_spin_Å": 1.88, "neighbours": "6 O at 1.88 to 2.13 Å", "spin_on_each_atom": {"HSE06": -0.011, "DD-PBE0": -0.011, "r²SCAN": -0.01, "PBEsol": -0.008}, "spin_in_its_sphere_in_HSE06": {"s": -0.003, "p": -0.005, "d": -0.002}, "isotropic_a_MHz": {"HSE06": -27.0, "DD-PBE0": -26.6, "r²SCAN": -24.1, "PBEsol": -21.7}, "axial_b_MHz": {"HSE06": 1.03, "DD-PBE0": 1.02, "r²SCAN": 0.79, "PBEsol": 0.67}, "principal_values_in_HSE06_MHz": [-28.2, -27.7, -24.9], "axis_of_b_in_HSE06": "0.78 0.48 0.40", "quadrupole_coupling_eQVzz/h_MHz": {"HSE06": -6.24, "DD-PBE0": -6.27, "r²SCAN": -6.33, "PBEsol": -6.88}, "η_in_HSE06": 0.18}, {"nucleus": "²⁷Al", "count": 1, "role": "the defect's own", "place_Å": "1.56 -0.01 1.43", "from_the_nearest_atom_with_the_most_spin_Å": 2.85, "neighbours": "5 O at 1.84 to 1.95 Å", "spin_on_each_atom": {"HSE06": -0.001, "DD-PBE0": -0.001, "r²SCAN": -0.002, "PBEsol": -0.001}, "spin_in_its_sphere_in_HSE06": {"p": -0.001}, "isotropic_a_MHz": {"HSE06": -2.96, "DD-PBE0": -2.92, "r²SCAN": -2.73, "PBEsol": -2.36}, "axial_b_MHz": {"HSE06": 0.52, "DD-PBE0": 0.52, "r²SCAN": 0.45, "PBEsol": 0.38}, "principal_values_in_HSE06_MHz": [-3.5, -3.46, -1.92], "axis_of_b_in_HSE06": "0.65 -0.36 0.67", "quadrupole_coupling_eQVzz/h_MHz": {"HSE06": 6.38, "DD-PBE0": 6.36, "r²SCAN": 6.0, "PBEsol": 6.18}, "η_in_HSE06": 0.14}, {"nucleus": "¹⁷O", "count": 1, "role": "the one with the most spin in HSE06", "place_Å": "-0.27 1.02 -0.51", "neighbours": "1 Al at 1.88 Å and 2 In at 2.32 to 2.34 Å", "spin_on_each_atom": {"HSE06": 0.72, "DD-PBE0": 0.713, "r²SCAN": 0.65, "PBEsol": 0.551}, "spin_in_its_sphere_in_HSE06": {"s": 0.01, "p": 0.596}, "isotropic_a_MHz": {"HSE06": -40.8, "DD-PBE0": -38.9, "r²SCAN": -80.3, "PBEsol": -23.7}, "core's_part_of_a_in_HSE06_MHz": 95.5, "axial_b_MHz": {"HSE06": -111, "DD-PBE0": -110, "r²SCAN": -101, "PBEsol": -83.4}, "principal_values_in_HSE06_MHz": [-262, 70.0, 69.3], "axis_of_b_in_HSE06": "0.81 -0.52 -0.25", "quadrupole_coupling_eQVzz/h_MHz": {"HSE06": -12.3, "DD-PBE0": -12.1, "r²SCAN": -10.8, "PBEsol": -8.67}, "η_in_HSE06": 0.26}, {"nucleus": "¹¹⁵In", "count": 1, "place_Å": "-1.10 2.25 1.28", "from_the_nearest_atom_with_the_most_spin_Å": 2.32, "neighbours": "6 O at 2.11 to 2.32 Å", "spin_on_each_atom": {"HSE06": -0.009, "DD-PBE0": -0.009, "r²SCAN": -0.007, "PBEsol": -0.003}, "spin_in_its_sphere_in_HSE06": {"s": -0.01, "p": -0.008, "d": 0.005}, "isotropic_a_MHz": {"HSE06": -244, "DD-PBE0": -238, "r²SCAN": -221, "PBEsol": -150}, "axial_b_MHz": {"HSE06": -6.33, "DD-PBE0": -6.2, "r²SCAN": -4.79, "PBEsol": -3.01}, "principal_values_in_HSE06_MHz": [-257, -242, -233], "axis_of_b_in_HSE06": "0.35 0.39 0.85", "quadrupole_coupling_eQVzz/h_MHz": {"HSE06": -158, "DD-PBE0": -157, "r²SCAN": -151, "PBEsol": -150}, "η_in_HSE06": 0.64}, {"nucleus": "¹⁷O", "count": 1, "place_Å": "-2.55 1.42 -0.17", "from_the_nearest_atom_with_the_most_spin_Å": 2.34, "neighbours": "1 Al at 2.13 Å, 3 In at 2.17 to 2.22 Å and 1 O at 2.34 Å", "spin_on_each_atom": {"HSE06": 0.229, "DD-PBE0": 0.231, "r²SCAN": 0.238, "PBEsol": 0.243}, "spin_in_its_sphere_in_HSE06": {"s": 0.007, "p": 0.2}, "isotropic_a_MHz": {"HSE06": -44.1, "DD-PBE0": -42.6, "r²SCAN": -50.2, "PBEsol": -27.2}, "core's_part_of_a_in_HSE06_MHz": 32.6, "axial_b_MHz": {"HSE06": -37.8, "DD-PBE0": -38.2, "r²SCAN": -38.8, "PBEsol": -37.8}, "principal_values_in_HSE06_MHz": [-120, -6.43, -6.02], "axis_of_b_in_HSE06": "1.00 -0.02 -0.07", "quadrupole_coupling_eQVzz/h_MHz": {"HSE06": -3.97, "DD-PBE0": -4.01, "r²SCAN": -3.97, "PBEsol": -3.85}, "η_in_HSE06": 0.21}, {"nucleus": "¹¹⁵In", "count": 1, "place_Å": "1.37 2.63 -0.94", "from_the_nearest_atom_with_the_most_spin_Å": 2.34, "neighbours": "6 O at 2.11 to 2.34 Å", "spin_on_each_atom": {"HSE06": -0.003, "DD-PBE0": -0.003, "r²SCAN": -0.004, "PBEsol": -0.003}, "spin_in_its_sphere_in_HSE06": {"s": -0.002, "p": -0.003, "d": 0.001}, "isotropic_a_MHz": {"HSE06": -57.8, "DD-PBE0": -56.9, "r²SCAN": -61.4, "PBEsol": -57.5}, "axial_b_MHz": {"HSE06": -0.53, "DD-PBE0": -0.51, "r²SCAN": -0.75, "PBEsol": -0.59}, "principal_values_in_HSE06_MHz": [-58.8, -57.4, -57.1], "axis_of_b_in_HSE06": "0.35 0.80 -0.48", "quadrupole_coupling_eQVzz/h_MHz": {"HSE06": 214, "DD-PBE0": 213, "r²SCAN": 198, "PBEsol": 189}, "η_in_HSE06": 0.54}, {"nucleus": "¹¹⁵In", "count": 1, "place_Å": "-3.63 2.60 -1.64", "from_the_nearest_atom_with_the_most_spin_Å": 3.88, "neighbours": "6 O at 2.13 to 2.25 Å", "spin_on_each_atom": {"HSE06": 0.0, "DD-PBE0": 0.0, "r²SCAN": 0.0, "PBEsol": 0.001}, "spin_in_its_sphere_in_HSE06": {"s": -0.002, "d": 0.002}, "isotropic_a_MHz": {"HSE06": -50.5, "DD-PBE0": -49.6, "r²SCAN": -59.1, "PBEsol": -50.0}, "axial_b_MHz": {"HSE06": 1.78, "DD-PBE0": 1.86, "r²SCAN": 1.84, "PBEsol": 2.25}, "principal_values_in_HSE06_MHz": [-52.7, -51.8, -47.0], "axis_of_b_in_HSE06": "-0.22 0.74 -0.63", "quadrupole_coupling_eQVzz/h_MHz": {"HSE06": -94.4, "DD-PBE0": -94.3, "r²SCAN": -88.7, "PBEsol": -90.0}, "η_in_HSE06": 0.22}, {"nucleus": "¹¹⁵In", "count": 1, "place_Å": "-3.61 0.05 1.22", "from_the_nearest_atom_with_the_most_spin_Å": 3.88, "neighbours": "6 O at 2.17 to 2.22 Å", "spin_on_each_atom": {"HSE06": 0.001, "DD-PBE0": 0.001, "r²SCAN": 0.001, "PBEsol": 0.003}, "spin_in_its_sphere_in_HSE06": {"s": -0.002, "d": 0.002}, "isotropic_a_MHz": {"HSE06": -49.1, "DD-PBE0": -47.9, "r²SCAN": -52.1, "PBEsol": -39.3}, "axial_b_MHz": {"HSE06": 1.93, "DD-PBE0": 2.03, "r²SCAN": 2.1, "PBEsol": 2.65}, "principal_values_in_HSE06_MHz": [-51.2, -50.8, -45.2], "axis_of_b_in_HSE06": "-0.17 -0.68 0.71", "quadrupole_coupling_eQVzz/h_MHz": {"HSE06": 177, "DD-PBE0": 176, "r²SCAN": 165, "PBEsol": 168}, "η_in_HSE06": 0.05}], "agreement_between_methods": {"about": "Each is against HSE06. The overlap is 1 − Σ|s − s′|/Σ(|s| + |s′|) over all atoms, and is 1 where their spins are the same. The counts and the mean are over the shells above that have a principal value of 5 MHz or more in HSE06, and the mean is of the changes' sizes, in the principal value whose axis lies nearest to that of HSE06's largest. DD-PBE0 has nearly HSE06's share of exact exchange in this host, so their agreement is little test.", "DD-PBE0": {"overlap_of_the_atoms'_spins": 0.99, "shells_with_the_same_sign_of_a": "7 of 7", "same_strongest_shell": true, "mean_change_in_the_largest_principal_value_percent": 2}, "r²SCAN": {"overlap_of_the_atoms'_spins": 0.93, "shells_with_the_same_sign_of_a": "7 of 7", "same_strongest_shell": true, "mean_change_in_the_largest_principal_value_percent": 9}, "PBEsol": {"overlap_of_the_atoms'_spins": 0.84, "shells_with_the_same_sign_of_a": "7 of 7", "same_strongest_shell": true, "mean_change_in_the_largest_principal_value_percent": 17}}, "host_crystal": {"space_group": "Ia-3", "primitive_cell_Å": ["5.0785 5.0785 5.0785", "5.0785 -5.0785 -5.0785", "-5.0785 5.0785 -5.0785"], "supercell_matrix": [[-1, 1, 0], [-1, -1, -2], [-1, -2, -1]], "nearest_image_Å": 14.4}, "run_times": ["a rough start in PBEsol or PBEsol+U, an HSE06 relaxation, and the couplings in HSE06 and then in the three other methods, in VASP (160 atoms): 5,205 s on 32 vCPUs (Intel Xeon)."]}